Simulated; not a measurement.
{"formula": "SrPdIrO6", "space_group": "P-31c", "property": "magnetic ground state among collinear orders", "method": {"name": "r²SCAN", "program": "dft", "known_error": "On insulators without a U in our tests, it told rightly whether a magnet has a net moment or is an antiferromagnet in 124 of 135, missed measured ordered moments by 0.4 μB on average, and gave an order to 9 of 22 that really have none. Its competing phases and elements may have used one too. Put on one zero, their energies agreed within 0.13 meV per atom in nine of ten, but about one magnetic run in fifty ended in another state."}, "notes": ["The moments are spins alone, and a site's is that within a sphere whose radius is about 0.4 of its atom's shortest bond. That holds only a third to three quarters of a 4d or 5d ion's spin.", "The values with spin–orbit coupling rest on a further run, with no atom moved and the spins started along c. All the others leave it out.", "The magnetic orders were compared without spin–orbit coupling, which is strong on Ir, and can change which is lowest."], "caution": "Some of these results are doubtful; see the notes after them.", "values": {"magnetic_order": "antiferromagnetic", "kind_of_order_is_decided_in_this_method": true, "net_moment_μB_per_formula_unit": 0.0, "site_moments_μB": {"Pd": [0.07, -0.07], "Ir": [1.06, -1.06], "O": [0.2, -0.2]}, "with_spin_orbit": {"sizes_of_spin_moments_μB": {"Ir": 0.98, "O": 0.19}}, "without_it_on_the_same_k_points": {"sizes_of_spin_moments_μB": {"Ir": 1.06, "O": 0.2}}, "list_of_orders": [{"order": "the ground state's order (spins opposed in none of the Ir–Ir pairs at 5.20 Å and all at 6.15 Å)", "energy_meV_per_magnetic_atom": -7.4}, {"order": "spins opposed in none of the Ir–Ir pairs at 5.20 Å and half at 6.15 Å", "energy_meV_per_magnetic_atom": -3.7}, {"order": "parallel spins", "energy_meV_per_magnetic_atom": 0}, {"order": "spins opposed in 2/3 of the Ir–Ir pairs at 5.20 Å and 1/3 at 6.15 Å", "energy_meV_per_magnetic_atom": 4.9}]}, "structure": {"cell": {"a": 5.199, "c": 10.728}, "sites": [["Sr", "2b", 0, 0, 0], ["Pd", "2c", "1/3", "2/3", 0.25], ["Ir", "2d", "2/3", "1/3", 0.25], ["O", "12i", 0.0093, 0.3746, 0.6504]], "relaxed_in": "r²SCAN", "starting_structure": "a calculated one from the Alexandria database"}, "ground_state": {"method": "r²SCAN", "program": "dft", "energy_above_hull_meV_per_atom": 0}, "notes_on_the_results": {"notes": ["By their coarse meshes of k-points, the list's energies can be several meV off.", "Spins are parallel out to 5.20 Å, and opposed in all of the Ir–Ir pairs at 6.15 Å and in all at 8.05 Å. The spins form alternating (001) layers, 5.4 Å apart.", "This is the lowest state found from seven collinear starts. The list's distances and energies, per Ir, are from rougher runs with fewer k-points, on the structure relaxed from parallel spins. With the full k-points, and relaxed only where that promised a gain, this state lies 7.4 meV per Ir below parallel spins. Relaxing this order promised next to no gain, so its structure is the one to which the parallel start relaxed. The list leaves out further states, from +5.9 up.", "Without a U, the gap in r²SCAN of a compound with moments on an open d shell can be several times too narrow."]}}